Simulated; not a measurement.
{"formula": "HgIn2NpCl6", "space_group": "R3", "property": "magnetic ground state among collinear orders", "method": {"name": "r²SCAN+U (U = 1 eV on Np)", "program": "dft", "known_error": "Our tests don't give its error for the magnetic order of a compound of Np or Pu, and it can choose the wrong order, or give one to a crystal that really has none."}, "notes": ["The moments are spins alone, and a site's is that within a sphere whose radius is about 0.4 of its atom's shortest bond.", "The values with spin–orbit coupling rest on a further run, with no atom moved and the spins started along c. All the others leave it out. A small change in an actinide's spin doesn't show that the coupling matters little.", "The moments on neptunium are the spins alone, without the orbital moment, which opposes the spin and is usually as large or larger. The real moments on neptunium, and their order, may be quite different, or they may vanish."], "caution": "Some of these results are doubtful; see the notes after them.", "values": {"magnetic_order": "ferromagnetic", "kind_of_order_is_decided_in_this_method": false, "net_moment_μB_per_formula_unit": 3.0, "magnetisation_T": 0.095, "site_moments_μB": {"Np": 2.89}, "with_spin_orbit": {"sizes_of_spin_moments_μB": {"Np": 2.74}, "net_spin_moment_μB_per_formula_unit": 2.87}, "without_it_on_the_same_k_points": {"sizes_of_spin_moments_μB": {"Np": 2.89}, "net_spin_moment_μB_per_formula_unit": 3.0}, "list_of_orders": [{"order": "spins opposed in 2/3 of the Np–Np pairs at 7.49 Å and 2/3 at 8.75 Å", "energy_meV_per_magnetic_atom": -0.1}, {"order": "spins opposed in 2/3 of the Np–Np pairs at 7.49 Å and 1/3 at 8.75 Å", "energy_meV_per_magnetic_atom": -0.1}, {"order": "spins opposed in none of the Np–Np pairs at 7.49 Å and all at 8.75 Å", "energy_meV_per_magnetic_atom": -0.1}, {"order": "parallel spins", "energy_meV_per_magnetic_atom": 0}]}, "structure": {"cell": {"a": 7.493, "c": 22.812}, "sites": [["Hg", "3a", 0, 0, 0], ["In", "3a", 0, 0, 0.1519], ["In", "3a", 0, 0, 0.6884], ["Np", "3a", 0, 0, 0.507], ["Cl", "9b", 0.0797, 0.3193, 0.4418], ["Cl", "9b", 0.1061, 0.7572, 0.2407]], "relaxed_in": "r²SCAN+U (U = 1 eV on Np)", "starting_structure": "a calculated one from the Alexandria database"}, "ground_state": {"method": "r²SCAN+U", "program": "dft", "energy_above_hull_meV_per_atom": 152}, "notes_on_the_results": {"notes": ["By their coarse meshes of k-points, the list's energies can be several meV off.", "The magnetic order is undecided, since the lowest states are too close to rank with confidence. One of them has opposed spins and no net moment, and the values are for another. The spins lie 7.5 Å or more apart and hardly couple, so they would be paramagnetic at all but the lowest temperatures.", "No state is clearly lower than this one, of those found from five collinear starts. The list's distances and energies, per Np, are from rougher runs with fewer k-points, on the structure relaxed from parallel spins. With the full k-points, and relaxed only where that promised a gain, the best other state lies 0.1 meV per Np lower. That is so slight that parallel spins are shown by convention. The gap depends on the order: in r²SCAN+U and on the same k-points, another state, with opposed spins and no net moment, has a gap that is 0.05 eV wider. The list leaves out the state without moments, which lies at +2856.", "The electrons with a U may settle in several states, and this is the lowest that a search found in this cell."]}}